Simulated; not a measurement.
{"formula": "La2RuIrB2N2", "space_group": "P-4m2", "property": "Mössbauer parameters", "of": {"nucleus": "99Ru"}, "method": {"name": "r²SCAN", "program": "dft", "known_error": "In our tests its isomer shifts missed 11 measured ones by 0.06 mm/s on average, of a range of 1.9."}, "notes": ["The parameters are for atoms at rest. Velocities are for the γ ray of 89.4 keV. The coupling is eQVzz, for the excited level's tabulated quadrupole moment Q of +231 mb (Stone, IAEA, INDC(NDS)-0833, 2021).", "The isomer shift is against Ru metal, from the density at the nucleus by a straight line that is fitted to the measured shifts of 11 sites. Four of those are complex ions, which we calculated in salts of our own choice. We haven't compared this nucleus's calculated couplings with measured ones.", "Spin–orbit coupling is left out, which can move the gradients at and beside Ir. In our tests it moved some heavy elements' by next to nothing, and Bi's in Bi₂Se₃ by over half."], "structure": {"cell": {"a": 3.833, "c": 7.688}, "sites": [["La", "2g", 0, 0.5, 0.3288], ["Ru", "1a", 0, 0, 0], ["Ir", "1b", 0.5, 0.5, 0], ["B", "2g", 0, 0.5, 0.8493], ["N", "2g", 0, 0.5, 0.6564]], "relaxed_in": "r²SCAN", "starting_structure": "a calculated one from the Open Quantum Materials Database"}, "values": {"sites": {"Ru": {"isomer_shift_mm_per_s": -0.1, "quadrupole_coupling_mm_per_s": 0.97, "Vzz_1e21_V_per_m2": 12.5, "asymmetry": 0, "Vzz_axis": "along c"}}}, "ground_state": {"method": "r²SCAN", "program": "dft", "energy_above_hull_meV_per_atom": 8, "magnetic_order": "none"}, "notes_on_the_results": {"notes": ["By Löwdin's projections, Ru's d orbitals hold 7.34 electrons, and dxy + dx²−y² − (dxz + dyz)/2 − dz² is −0.31, with z along the axis of Vzz. These counts move charge from anions to cations, so they compare only between sites with like neighbours, and to about 0.03 electron. A positive imbalance makes Vzz more positive, but uneven p orbitals, which aren't counted, often outweigh it."]}, "run_times": {"this_property": ["r²SCAN single point with electric field gradients (8 atoms, 3,388 k-points): 19 s on 16 vCPUs (AMD EPYC).", "r²SCAN single point with electric field gradients (8 atoms, 1,620 k-points): 30 s on 4 vCPUs (AMD EPYC).", "r²SCAN single point (8 atoms, 810 k-points): 24 s on 4 vCPUs (AMD EPYC).", "Together these used 8.7 vCPU-minutes."]}}